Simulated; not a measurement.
{"formula": "Y5ScN6", "space_group": "C2/m", "property": "point defect", "of": {"defect": "interstitial Y"}, "method": {"name": "DD-RSH-CAM supercell at one k-point, with the atoms held where r²SCAN left them after a search in PBEsol, and corrected for its size", "program": "VASP 6.6.1, with our DFT code for the band gap and the permittivities, and pydefect 0.10.1 for the correction"}, "notes": ["Charges from +3 to +1 were calculated, in a supercell of 60 atoms whose images lie 9.7 Å apart. There, at one mean-value k-point, away from Γ, VASP relaxed six defect structures with PBEsol, and then, with r²SCAN, the best at each charge that the defect held. A relaxation stops, often at its first step in the second functional, once it is predicted to gain under 4 meV more in the first or 8 meV in the second, and that gain is counted. One that runs out of steps may have up to 50 meV left. The size correction (after Kumagai and Oba) uses a static permittivity of 94 to 135 by axis.", "Only its likeliest places were calculated, so a lower one may have been missed. Only the nearest neighbours are listed, so longer bonds may be left out.", "A shallow level's depth isn't the hybrid's own, since the model takes its mass and permittivity from the study in r²SCAN."], "caution": "Some of these results are doubtful; see the notes after them.", "values": {"host_band_gap_eV": 1.07, "stable_charges": [3, 2, 1, 0], "further_charges_may_be_stable": true, "transition_levels": [{"charges": "+3/+2", "above_valence_band_eV": 1.07, "below_conduction_band_eV": 0.0, "kind": "shallow donor"}, {"charges": "+2/+1", "above_valence_band_eV": 1.07, "below_conduction_band_eV": 0.0, "kind": "shallow donor"}, {"charges": "+1/0", "above_valence_band_eV": 1.07, "below_conduction_band_eV": 0.0, "kind": "shallow donor"}]}, "structure": {"cell": {"a": 5.923, "b": 10.26, "c": 5.92, "beta": 109.47}, "sites": [["Y", "2a", 0, 0, 0], ["Y", "4g", 0, 0.335, 0], ["Y", "4h", 0, 0.1669, 0.5], ["Sc", "2d", 0, 0.5, 0.5], ["N", "4i", 0.2568, 0, 0.7452], ["N", "8j", 0.2443, 0.3375, 0.7455]], "relaxed_in": "r²SCAN", "starting_structure": "a calculated one from the Alexandria database"}, "ground_state": {"method": "r²SCAN", "program": "our DFT code", "energy_above_hull_meV_per_atom": 35, "magnetic_order": "none"}, "notes_on_the_results": {"notes": ["VASP then ran DD-RSH-CAM on two of the defect's structures and on the perfect cell, with the atoms held. Those are the states that were stable in r²SCAN or might become so, and the hybrid hasn't tested any other charge. The valence-band top is the perfect cell's highest level, moved by r²SCAN's step from its k-point to the true top, and the gap of 1.1 eV is DD-RSH-CAM's by our DFT code. DD-RSH-CAM's share of exact exchange falls from 100% at short range to 10% at long range, which is the inverse of the crystal's electronic permittivity, and is half way between at 0.3 Å.", "As the Fermi level rises through the gap, the defect's charge goes from +3 to +2, then +1, then 0. (+3/+2) is shallow: no deeper state of its electron was found, and a hydrogen-like model with a calculated band mass of 0.23 free-electron masses binds it by under 0.01 eV. (+2/+1) is shallow: no deeper state of its electron was found, and a hydrogen-like model with a calculated band mass of 0.23 free-electron masses binds it by under 0.01 eV. (+1/0) is shallow: no supercell had that charge, and a hydrogen-like model with a calculated band mass of 0.23 free-electron masses binds it by under 0.01 eV. No negative state was found to be stable in the gap.", "Counting from the valence-band top, the study from r²SCAN's energies, in HSE06's gap of 1.1 eV, has (+3/+2) shallow, under 0.01 eV from the conduction-band bottom by a hydrogen-like model; (+2/+1) shallow, under 0.01 eV from the conduction-band bottom by a hydrogen-like model; (+1/0) shallow, under 0.01 eV from the conduction-band bottom by a hydrogen-like model.", "At a charge of +3, it has 4 N at 2.12 to 2.21 Å and 1 Sc at 2.54 Å.", "In DD-RSH-CAM some of the charge is in a band at a charge of +2, so that state is left out.", "No run was made at a charge of 0, so a deeper state there isn't ruled out. No run was made at a negative charge, since the search stops where PBEsol shows no level of the defect's own for more electrons, so such a state isn't ruled out.", "These further numbers aren't settled. A state at a charge of +2 isn't counted, since some of the charge is in a band. If it is counted, then by DD-RSH-CAM's own states, at +3 and +2, (+3/+2) lies 0.24 eV inside the conduction band. The energy of so spread an electron depends on the cell. At its one k-point, the perfect crystal's lowest empty level lies 0.66 eV above the conduction-band bottom, and the electron gains up to 0.20 eV by exchange with itself.", "The remaining notes are on the crystal's structure and ground state.", "At its size, the gap in r²SCAN is typically 20 to 40% too narrow, by our tests, and can be under half the real one."], "on_the_method": {"known_error": "This sort of defect wasn't checked systematically, but donors' levels deeper than 0.1 eV were 0.4 eV from measured ones on average, and anion vacancies' 0.2 eV."}}, "run_times": {"this_property": ["Our DFT code, r²SCAN DFPT permittivity and Born charges with their ground state (12 atoms, 135 k-points, 525-point k-mesh for the density and further k-points of its own for the field's response): 82 s on 16 vCPUs (AMD EPYC).", "Our DFT code, RPA@r²SCAN dielectric matrix at one q-point with its ground state (12 atoms, 3 k-points, 707 empty bands, 150 eV screening cutoff): 7 s on 16 vCPUs (AMD EPYC).", "Our DFT code, DD-RSH-CAM single point (12 atoms, 100 k-points): 71 s on 16 vCPUs (AMD EPYC).", "Our DFT code, DD-RSH-CAM's screened stand-in single point with band energies (12 atoms, 100 k-points, bands at 5 k-points): 1.9 min on 16 vCPUs (AMD EPYC).", "Our DFT code, r²SCAN single point (12 atoms, 4×4×4 k-mesh): 7 s on 4 vCPUs (AMD EPYC).", "Our DFT code, HSE06 single point with band energies (12 atoms, 100 k-points, bands at 5 k-points): 63 s on 16 vCPUs (AMD EPYC).", "Our DFT code, r²SCAN single point with band energies (12 atoms, 5×5×5 k-mesh, bands at 4 k-points): 13 s on 4 vCPUs (AMD EPYC).", "Our DFT code, r²SCAN DFPT Γ-point phonons, permittivity and Born charges with their ground state (12 atoms, 135 k-points, 525-point k-mesh for the density and further k-points of its own for the field's response): 1.7 min on 16 vCPUs (AMD EPYC).", "pydefect, finite-size charge corrections, 9 runs: 2 s each on 4 vCPUs (Intel Xeon), summing to 18 s.", "Its runs, timed or not, include those on the perfect crystal, and the semilocal search for the defect's structures."]}}